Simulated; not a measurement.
{"material": "Hf0.5Zr0.5O2 with Ca on 3.12% of the cation sites and compensating vacancies on 1.56% of the O sites, as a (111) film at +2% biaxial strain", "series": ["Hf0.5Zr0.5O2 with 1 X on cation sites and 1 anion vacancy, in a cell of 32 formula units, as a (111) film at +2% strain: the element X changes", "Hf0.5Zr0.5O2 with 1 Ca on cation sites and 1 anion vacancy, in a cell of 32 formula units, as a (111) film: the strain changes", "Fluorite oxides with 1 Ca on cation sites and 1 anion vacancy, in a cell of 32 formula units, as a (111) film at +2% strain: the host changes", "Hf0.5Zr0.5O2 with n Ca on cation sites and n anion vacancies, in a cell of 32 formula units, as a (111) film at +2% strain: the number n changes"], "method": "Plane-wave PAW DFT in our DFT code, with static nuclei, in a neutral periodic cell of 32 formula units, Zr16Hf15CaO63. Structures were searched with the learned potential PET-MAD, which also proposed the steps, and relaxed on r²SCAN+rVV10's forces at the k-point (¼, ¼, ¼). Values in r²SCAN, PBEsol and LDA are each relaxed again in that functional, on its own lattice, and HSE06's are single points on the r²SCAN+rVV10 structures. Energies, gaps and charges are taken on four k-points that include Γ, after a search for lower electronic states, which also tries spin in the main method, and in the others if the gap is narrow. A gap is between the last filled and the first empty level there, a defect's included. The smooth cutoff is centred at 570 eV, or 510 eV in HSE06. The film is a bulk cell with no surfaces, whose plane is held at this strain from the same composition's stress-free polar phase (positive is tensile). It can stretch and shear out of that plane. The polar phase's long axis is a, its polar and spacer layers alternate along b, and its polar axis is c. Space groups are those of the pure oxides. The starting state was tested for a plateau by relaxing its atoms further, towards 0.001 eV/Å, and then its cell if they moved, and any fall of over 0.5 meV per formula unit was kept. The reversed states and any minimum on a route weren't tested so. The cations are in one fixed quasi-random arrangement. Coordinations are Hoppe's effective ones, with their weighted bond lengths. The dopants' and vacancies' sites aren't searched again in the reversed state, so it can differ in energy. Uniform reversal is a climbing elastic band on which the rows of anions along c are held in step, as is the ions' net shift along a and b. The atoms are otherwise free. A barrier is its top over the starting state. That top wasn't tested for a second unstable direction, so a lower way may lie beside it. The polarisation is half the charge that a reversal moves along c, by Berry phases. Those phases, and the images' and the reversed state's energies, are at (¼, ¼, ¼). The steepest slope is the field along c at which the band's own path would run downhill throughout. Nothing is relaxed in a field, so it only estimates the intrinsic coercive field. Real films switch by nuclei and moving walls, at lower fields. The free path holds no atoms, and its barrier depends on the cell's size. It was searched with PET-MAD, on which its way between the saddles rests. The other methods have only the saddle that is highest in the main one.", "known_errors": ["The checks against measurements give mean differences, for r²SCAN+rVV10 unless another method is named. Our marks were set beforehand. A value's is in brackets, and changes between compositions or stresses have to be within 50% of their size, with 80% going the right way.", "The polarisation by the tetragonal route, against spontaneous ones inferred from Y-doped HfO2 films: 12% off on 3 values (mark 20%). This met our marks.", "That polarisation, against √3 times the remanent one of (111) HfO2 films with Ce, Y or Zr: 2.1 times as large on 5 values (mark 20%); the changes are 46% off; 2 of 2 go the right way. This missed our marks. A remanent value counts only the part of a film that is polar and switches.", "The steepest slope of a uniform reversal's energy against its polarisation, on the route where it's least, against the coercive fields along c of (111) HfO2 films with Ce, Y or Zr: 7.7 times as large on 5 values (mark 50%). This missed our marks. Films switch by nuclei and moving walls.", "Barriers have no measured values. Other dopants weren't checked, nor the effects of vacancies or strain.", "VASP's r²SCAN+rVV10 differs by 4% on 22 barriers (of 74 meV per formula unit on average).", "In undoped crystals, on 24 barriers (of 106 meV per formula unit on average), the differences from the RPA are 5% for r²SCAN+rVV10, 7% for r²SCAN, 5% for PBEsol, 9% for LDA and 12% for HSE06.", "The free path is searched twice, the second time harder, and the lower sound one is kept. ", "Our DFT code warns that the Berry phases' mesh is coarse, but 2×2×4 k-points changed 15 polarisations by 0.3% at most.", "Another quasi-random arrangement of the dopants changed 48 uniform barriers by 11% on average, and 37 meV per formula unit at most."], "starting_state": {"r²SCAN+rVV10": {"a_b_c_A": [5.296, 5.089, 5.114], "angles_deg": [91.5, 91.5, 91.3], "volume_per_cation_site_A3": 34.43, "by_element": {"Ca": {"coordination": 6.0, "bond_A": 2.318, "bader_charge_e": 1.58}, "Hf": {"coordination": 6.6, "bond_A": 2.138, "bader_charge_e": 2.73}, "Zr": {"coordination": 6.5, "bond_A": 2.151, "bader_charge_e": 2.69}, "O": {"coordination": 3.3, "bond_A": 2.147, "bader_charge_e": -1.36}}, "mean_anion_shifts_from_fluorite_A": {"tetragonal_along_a": 0.352, "polar_along_c": 0.254, "antipolar_along_c": 0.252}, "mean_stress_in_the_plane_GPa": 6.4}, "gap_eV": {"r²SCAN+rVV10": 3.97, "HSE06": 5.1}}, "uniform_reversal": {"by the tetragonal structure": {"motion": "The threefold oxygens go back through their fluorite sites, and the same layers end polar.", "barrier_meV_per_formula_unit": {"r²SCAN+rVV10": 31.4, "r²SCAN": 31.8, "PBEsol": 30.2, "LDA": 26.3, "HSE06": 32.5}, "polarisation_uC_per_cm2": {"r²SCAN+rVV10": 43.2, "r²SCAN": 41.2, "PBEsol": 44.2, "LDA": 46.0}, "steepest_slope_as_a_field_there_and_back_MV_per_cm": {"r²SCAN+rVV10": [8.4, 5.1], "r²SCAN": [7.8, 4.3], "PBEsol": [8.1, 5.0], "LDA": [7.8, 4.9]}, "reversed_state's_energy_meV_per_formula_unit": {"r²SCAN+rVV10": 9.0, "r²SCAN": 8.0, "PBEsol": 7.8, "LDA": 8.0}, "r²SCAN+rVV10": {"tetragonal_minimum": "none, so the band may pass by other structures", "polarisation_normal_to_the_film_uC_per_cm2": 24.5, "anions'_mean_travel_against_the_cations_A": 0.481, "effective_charge_of_an_anion_over_that_travel_e": -1.96, "images": {"charge_switched_uC_per_cm2": [0.0, 5.6, 11.9, 19.0, 28.2, 34.9, 42.8, 50.3, 61.3, 66.7, 73.4, 80.2, 86.4], "energy_meV_per_formula_unit": [0.0, 4.7, 15.5, 26.2, 31.2, 29.6, 24.7, 22.2, 24.8, 24.4, 19.8, 12.6, 9.0], "largest_force_left_eV_per_A": 0.03}}, "top": {"r²SCAN+rVV10": {"a_b_c_A": [5.246, 5.107, 5.101], "angles_deg": [91.4, 92.2, 91.7], "volume_per_cation_site_A3": 34.11, "by_element": {"Ca": {"coordination": 6.5, "bond_A": 2.339, "bader_charge_e": 1.59}, "Hf": {"coordination": 6.3, "bond_A": 2.127, "bader_charge_e": 2.73}, "Zr": {"coordination": 6.2, "bond_A": 2.143, "bader_charge_e": 2.69}, "O": {"coordination": 3.2, "bond_A": 2.139, "bader_charge_e": -1.36}}, "mean_anion_shifts_from_fluorite_A": {"tetragonal_along_a": 0.297, "polar_along_c": 0.09, "antipolar_along_c": 0.08}, "mean_stress_in_the_plane_GPa": 4.1}, "gap_eV": {"r²SCAN+rVV10": 4.33, "HSE06": 5.48}}}, "with the layers changing roles": {"motion": "The spacer layers turn polar as the polar ones turn into spacers. Halfway is the Pbcn structure, or the tetragonal one where the antipolar shift vanishes.", "barrier_meV_per_formula_unit": {"r²SCAN+rVV10": 71.7, "r²SCAN": 49.1, "PBEsol": 69.9, "HSE06": 39.8}, "HSE06_along_the_band": {"about": "The r²SCAN+rVV10 top is image 6, where the start is 0. HSE06 was run on each inner image whose r²SCAN+rVV10 energy over the start is positive and exceeds 80% of HSE06's at that top, and its highest counts as its top. Its own path wasn't relaxed.", "energy_by_image_meV_per_formula_unit": {"2": 18.8, "3": 30.4, "4": 35.3, "5": 36.4, "6": 36.7, "7": 38.3, "8": 39.8, "9": 36.6, "10": 26.1}}, "another_way": "In r²SCAN+rVV10 this band keeps an antipolar shift halfway, as the Pbcn structure does. A second band to the same state, begun by the tetragonal structure, has a barrier of 38.7 meV per formula unit. So this route's other values aren't for the lowest way to that state.", "polarisation_uC_per_cm2": {"r²SCAN+rVV10": 44.9, "r²SCAN": 42.8, "PBEsol": 45.6, "LDA": 47.8}, "steepest_slope_as_a_field_there_and_back_MV_per_cm": {"r²SCAN+rVV10": [12.9, 12.3], "r²SCAN": [10.2, 9.8], "PBEsol": [12.7, 12.2]}, "reversed_state's_energy_meV_per_formula_unit": {"r²SCAN+rVV10": 10.3, "r²SCAN": 9.4, "PBEsol": 10.6, "LDA": 12.5}, "no_field": "In LDA the band takes another way, or is too irregular for one.", "antipolar_shift_near_halfway_A": {"r²SCAN+rVV10": 0.28, "r²SCAN": 0.31, "PBEsol": 0.28, "LDA": 0.03}, "r²SCAN+rVV10": {"polarisation_normal_to_the_film_uC_per_cm2": 25.5, "anions'_mean_travel_against_the_cations_A": 0.501, "effective_charge_of_an_anion_over_that_travel_e": -1.96, "images": {"charge_switched_uC_per_cm2": [0.0, 7.7, 15.8, 24.0, 31.7, 38.9, 47.6, 53.8, 59.5, 66.3, 74.0, 82.1, 89.9], "energy_meV_per_formula_unit": [0.0, 9.5, 31.3, 50.8, 62.9, 69.4, 71.8, 71.2, 67.4, 57.2, 38.9, 18.9, 10.3], "largest_force_left_eV_per_A": 0.04}}, "top": {"r²SCAN+rVV10": {"a_b_c_A": [5.484, 5.051, 5.182], "angles_deg": [91.1, 88.7, 89.6], "volume_per_cation_site_A3": 35.86, "by_element": {"Ca": {"coordination": 5.6, "bond_A": 2.312, "bader_charge_e": 1.59}, "Hf": {"coordination": 5.7, "bond_A": 2.087, "bader_charge_e": 2.73}, "Zr": {"coordination": 5.7, "bond_A": 2.109, "bader_charge_e": 2.69}, "O": {"coordination": 2.9, "bond_A": 2.102, "bader_charge_e": -1.36}}, "mean_anion_shifts_from_fluorite_A": {"tetragonal_along_a": 0.452, "polar_along_c": -0.011, "antipolar_along_c": 0.28}, "mean_stress_in_the_plane_GPa": 3.1}, "gap_eV": {"r²SCAN+rVV10": 4.19, "HSE06": 5.34}}}, "across the cation planes": {"motion": "The threefold oxygens go on through a plane of cations, by the Pbcm structure. That moves charge the opposite way to the other two routes.", "barrier_meV_per_formula_unit": {"r²SCAN+rVV10": 157.5, "r²SCAN": 166.5, "PBEsol": 155.4, "LDA": 158.1, "HSE06": 181.2}, "polarisation_uC_per_cm2": {"r²SCAN+rVV10": 69.5, "r²SCAN": 71.1, "PBEsol": 69.1, "LDA": 68.8}, "steepest_slope_as_a_field_there_and_back_MV_per_cm": {"r²SCAN+rVV10": [18.1, 16.6], "r²SCAN": [18.2, 17.3], "PBEsol": [18.3, 16.9], "LDA": [19.8, 17.6]}, "reversed_state's_energy_meV_per_formula_unit": {"r²SCAN+rVV10": -0.7, "r²SCAN": -1.5, "PBEsol": -1.1, "LDA": -0.6}, "r²SCAN+rVV10": {"polarisation_normal_to_the_film_uC_per_cm2": 39.5, "anions'_mean_travel_against_the_cations_A": 0.753, "effective_charge_of_an_anion_over_that_travel_e": -2.02, "images": {"charge_switched_uC_per_cm2": [0.0, 8.0, 19.0, 32.2, 48.4, 66.7, 86.8, 104.7, 119.4, 130.7, 139.1], "energy_meV_per_formula_unit": [0.0, 8.9, 44.8, 94.9, 139.4, 156.9, 138.3, 93.6, 43.1, 8.8, -0.7], "largest_force_left_eV_per_A": 0.04}}, "top": {"r²SCAN+rVV10": {"a_b_c_A": [5.331, 5.029, 5.064], "angles_deg": [92.7, 91.6, 91.6], "volume_per_cation_site_A3": 33.88, "by_element": {"Ca": {"coordination": 5.5, "bond_A": 2.32, "bader_charge_e": 1.59}, "Hf": {"coordination": 6.2, "bond_A": 2.13, "bader_charge_e": 2.72}, "Zr": {"coordination": 6.0, "bond_A": 2.129, "bader_charge_e": 2.67}, "O": {"coordination": 3.1, "bond_A": 2.122, "bader_charge_e": -1.35}}, "mean_anion_shifts_from_fluorite_A": {"tetragonal_along_a": 0.344, "polar_along_c": 0.61, "antipolar_along_c": 0.608}, "mean_stress_in_the_plane_GPa": 6.8}, "gap_eV": {"r²SCAN+rVV10": 3.94, "HSE06": 4.99}}}}, "easiest_uniform_route": {"r²SCAN+rVV10": "by the tetragonal structure", "r²SCAN": "by the tetragonal structure", "PBEsol": "by the tetragonal structure", "HSE06": "by the tetragonal structure", "note": "r²SCAN+rVV10 counts the second band with the layers changing roles. The other methods have only the first bands."}, "lowest_free_path_found": {"search": "PET-MAD relaxed 14 paths, towards 3 reversed states. The one that was kept, by its r²SCAN+rVV10 top, began as the route by the tetragonal structure, taken as a moving front. It has 1 high summit in PET-MAD, of which r²SCAN+rVV10 refined 1. No path began from the second, lower band with the layers changing roles, which might have led to a lower one.", "barrier_meV_per_formula_unit": {"r²SCAN+rVV10": 25.1, "r²SCAN": 24.8, "PBEsol": 23.7, "LDA": 20.4, "HSE06": 26.5}, "r²SCAN+rVV10": {"barrier_eV_per_cell": 0.8, "barrier_over_the_lowest_uniform_one": 0.8, "rows_of_oxygen_at_the_top": {"under a fifth of the way": 0, "on their way": 8, "over four fifths of the way": 0}}, "top": {"r²SCAN+rVV10": {"a_b_c_A": [5.248, 5.1, 5.096], "angles_deg": [91.5, 92.2, 91.8], "volume_per_cation_site_A3": 34.05, "by_element": {"Ca": {"coordination": 6.6, "bond_A": 2.333, "bader_charge_e": 1.58}, "Hf": {"coordination": 6.3, "bond_A": 2.123, "bader_charge_e": 2.73}, "Zr": {"coordination": 6.3, "bond_A": 2.142, "bader_charge_e": 2.69}, "O": {"coordination": 3.2, "bond_A": 2.137, "bader_charge_e": -1.36}}, "mean_anion_shifts_from_fluorite_A": {"tetragonal_along_a": 0.303, "polar_along_c": 0.115, "antipolar_along_c": 0.082}, "mean_stress_in_the_plane_GPa": 3.1}, "gap_eV": {"r²SCAN+rVV10": 4.41, "HSE06": 5.56}}}, "changes": {"from": "Hf0.5Zr0.5O2 with Ca on 3.12% of the cation sites and compensating vacancies on 1.56% of the O sites, as a (111) film at 0% biaxial strain", "the barrier to uniform reversal by the tetragonal structure, in meV per formula unit": {"r²SCAN+rVV10": -18.1, "r²SCAN": -17.2, "PBEsol": -17.0, "LDA": -17.7, "HSE06": -15.0, "methods_agree_on_the_sign": "yes"}, "the barrier to uniform reversal with the layers changing roles, in meV per formula unit": "Not compared, as the two cases' bands pass by different structures halfway.", "the barrier to uniform reversal across the cation planes, in meV per formula unit": {"r²SCAN+rVV10": 5.9, "r²SCAN": 4.1, "PBEsol": 2.7, "LDA": 5.0, "HSE06": 2.5, "methods_agree_on_the_sign": "yes"}, "the barrier on the lowest free path found, in meV per formula unit": {"r²SCAN+rVV10": -19.2, "r²SCAN": -19.8, "PBEsol": -18.6, "LDA": -17.1, "HSE06": -16.5, "methods_agree_on_the_sign": "yes"}, "the polarisation that reverses by the tetragonal structure, in μC/cm²": {"r²SCAN+rVV10": -5.6, "r²SCAN": -6.1, "PBEsol": -5.4, "LDA": -5.3, "methods_agree_on_the_sign": "yes"}, "the polarisation that reverses across the cation planes, in μC/cm²": {"r²SCAN+rVV10": 3.5, "r²SCAN": 4.0, "PBEsol": 3.4, "LDA": 3.0, "methods_agree_on_the_sign": "yes"}}, "r²SCAN+rVV10_structure_at_the_top_by_the_tetragonal_structure": {"cell_A": [[10.49, -0.082, -0.171], [-0.227, 10.21, -0.171], [-0.227, -0.082, 10.199]], "fractional_positions": {"Ca": "0.0026 0.0013 0.0171", "Hf": "0.0114 0.0124 0.5097; 0.9926 0.2539 0.7697; 0.0093 0.5052 0.5045; 0.9963 0.7539 0.2657; 0.2572 0.2449 0.5053; 0.2582 0.7476 0.5066; 0.4935 0.2523 0.2642; 0.4945 0.2566 0.7620; 0.5033 0.5027 0.0116; 0.5067 0.5106 0.5114; 0.4978 0.7501 0.2644; 0.7397 0.0105 0.7531; 0.7522 0.2446 0.0090; 0.7591 0.2429 0.5039; 0.7428 0.7435 0.0208", "Zr": "0.9962 0.2479 0.2599; 0.0035 0.5049 0.0212; 0.0069 0.7374 0.7530; 0.2467 0.9955 0.2569; 0.2348 0.9995 0.7596; 0.2522 0.2356 0.0047; 0.2492 0.4958 0.2589; 0.2382 0.4929 0.7645; 0.2544 0.7434 0.0099; 0.5063 0.0057 0.0116; 0.5048 0.0116 0.5100; 0.4955 0.7503 0.7592; 0.7474 0.0011 0.2541; 0.7443 0.4949 0.2635; 0.7459 0.5013 0.7625; 0.7591 0.7483 0.5118", "O": "0.1522 0.1326 0.1441; 0.1051 0.1370 0.3880; 0.1526 0.1307 0.6314; 0.1083 0.1304 0.8769; 0.0898 0.3841 0.1519; 0.1591 0.3900 0.4047; 0.0798 0.3880 0.6505; 0.1511 0.3749 0.8987; 0.1543 0.6235 0.1352; 0.1051 0.6369 0.3876; 0.1497 0.6355 0.6387; 0.1004 0.6171 0.8854; 0.1053 0.8719 0.1629; 0.1649 0.8953 0.4144; 0.0823 0.8897 0.6524; 0.1473 0.8666 0.8933; 0.4007 0.1183 0.1360; 0.3574 0.1235 0.3849; 0.4000 0.1254 0.6333; 0.3554 0.1120 0.8875; 0.3407 0.3615 0.1516; 0.4066 0.3693 0.4012; 0.3347 0.3635 0.6539; 0.4026 0.3629 0.9011; 0.4024 0.6169 0.1399; 0.3566 0.6227 0.3872; 0.3985 0.6213 0.6339; 0.3512 0.6148 0.8898; 0.3509 0.8657 0.1482; 0.4095 0.8664 0.3992; 0.3379 0.8656 0.6534; 0.4145 0.8597 0.9027; 0.6472 0.1285 0.1353; 0.6058 0.1308 0.3838; 0.6476 0.1413 0.6343; 0.6007 0.1325 0.8846; 0.5884 0.3804 0.1491; 0.6555 0.3819 0.4022; 0.5819 0.3987 0.6579; 0.6545 0.3865 0.9019; 0.6476 0.6242 0.1423; 0.6049 0.6322 0.3896; 0.6512 0.6375 0.6401; 0.5997 0.6334 0.8927; 0.5982 0.8757 0.1474; 0.6631 0.8857 0.4030; 0.5865 0.8953 0.6566; 0.6855 0.8949 0.9077; 0.8860 0.1328 0.1392; 0.8584 0.1157 0.3882; 0.8988 0.1186 0.6349; 0.8509 0.1318 0.8794; 0.8418 0.3766 0.1430; 0.9041 0.3654 0.3988; 0.8289 0.3600 0.6543; 0.9002 0.3837 0.8930; 0.8976 0.6264 0.1372; 0.8551 0.6189 0.3896; 0.9004 0.6099 0.6345; 0.8551 0.6608 0.8832; 0.8502 0.8701 0.1438; 0.9115 0.8645 0.4054; 0.8400 0.8590 0.6754"}}, "notes_on_the_results": {"doubts": ["In LDA the band with the layers changing roles settled on another way than in r²SCAN+rVV10, so its top (37.3 meV per formula unit) isn't counted as this route's barrier."]}, "run_times": ["tighter r²SCAN+rVV10 relaxations of the phases in our DFT code, 6 runs (95 atoms): 85 to 176 s each on 8 vCPUs (Intel Xeon).", "one route's r²SCAN+rVV10 relaxations and elastic bands in our DFT code, with starts and steps from PET-MAD, 4 runs (95 atoms): 848 to 1,618 s each on 8 vCPUs (AMD EPYC, Intel Xeon).", "a search for paths with PET-MAD, and its r²SCAN+rVV10 saddles in our DFT code, 2 runs (95 atoms): 841 to 1,020 s each on 16 vCPUs (Intel Xeon).", "r²SCAN+rVV10 single points in our DFT code, with a search for lower electronic states and Bader charges (95 atoms): 2,270 s on 8 vCPUs (AMD EPYC).", "the phases, bands and saddle relaxed again in r²SCAN, in our DFT code, with steps from PET-MAD (95 atoms): 2,670 s on 8 vCPUs (Intel Xeon).", "tighter r²SCAN relaxations of the phases in our DFT code (95 atoms): 294 s on 8 vCPUs (AMD EPYC).", "r²SCAN single points in our DFT code, with a search for lower electronic states (95 atoms): 1,166 s on 8 vCPUs (Intel Xeon).", "the phases, bands and saddle relaxed again in PBEsol, in our DFT code, with steps from PET-MAD (95 atoms): 1,587 s on 8 vCPUs (AMD EPYC).", "tighter PBEsol relaxations of the phases in our DFT code (95 atoms): 280 s on 8 vCPUs (AMD EPYC).", "PBEsol single points in our DFT code, with a search for lower electronic states (95 atoms): 138 s on 8 vCPUs (AMD EPYC).", "the phases, bands and saddle relaxed again in LDA, in our DFT code, with steps from PET-MAD (95 atoms): 1,683 s on 8 vCPUs (AMD EPYC).", "tighter LDA relaxations of the phases in our DFT code (95 atoms): 342 s on 8 vCPUs (Intel Xeon).", "LDA single points in our DFT code, with a search for lower electronic states (95 atoms): 223 s on 8 vCPUs (Intel Xeon).", "HSE06 single points in our DFT code, with a search for lower electronic states (95 atoms): 4,378 s on 16 vCPUs (Intel Xeon).", "r²SCAN+rVV10 single points in our DFT code, with a search for lower electronic states and Berry phases (95 atoms): 10,142 s on 8 vCPUs (Intel Xeon).", "r²SCAN single points in our DFT code, with a search for lower electronic states and Berry phases (95 atoms): 7,472 s on 8 vCPUs (Intel Xeon).", "PBEsol single points in our DFT code, with a search for lower electronic states and Berry phases (95 atoms): 579 s on 8 vCPUs (AMD EPYC).", "LDA single points in our DFT code, with a search for lower electronic states and Berry phases (95 atoms): 729 s on 8 vCPUs (Intel Xeon).", "r²SCAN+rVV10 single points in our DFT code, with a search for lower electronic states (95 atoms): 196 s on 8 vCPUs (AMD EPYC).", "HSE06 single points in our DFT code, with a search for lower electronic states (95 atoms): 91 s on one H100."]}